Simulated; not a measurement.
{"formula": "NbPt3", "space_group": "P2_1/m", "property": "relaxed structure and ground state", "method": {"name": "r²SCANh", "program": "dft", "in_general": "The crystal is relaxed with density functional theory in a plane-wave PAW code, using r²SCANh, a hybrid of r²SCAN with a tenth of exact exchange, with spin. DFT starts from a learned potential's guess (PET-MAD or PET-OMat) where that lies near the starting structure, and from the starting structure too where the guess goes far. A few collinear magnetic orders are tried wherever a moment survives, and the relaxation keeps the starting symmetry unless such an order lowers it. All this is at 0 K, for perfectly ordered crystals, without zero-point energy, spin–orbit coupling, a Hubbard U or long-range dispersion forces. Here r²SCAN relaxes each crystal first and searches its magnetic orders. r²SCANh then relaxes it again on a coarser k-mesh, and its energy is corrected to the usual mesh by the change that r²SCAN shows between the two. That leaves an error of about 2 meV per atom in an insulator, and up to 20 in a metal. Where both functionals give a crystal no moments and a gap of over 0.15 eV, and r²SCAN shows that the coarser mesh displaces its structure, that is corrected in the same way."}, "notes": ["r²SCANh began from r²SCAN's result, and ran on a coarser k-mesh. Its energy is corrected to the usual mesh by the change that r²SCAN shows between the two, which in a metal leaves it uncertain by 5 to 20 meV per atom."], "structure": {"cell": {"a": 4.879, "b": 5.554, "c": 9.32, "beta": 100.71}, "sites": [["Nb", "2e", 0.1183, 0.25, 0.378], ["Nb", "2e", 0.2874, 0.25, 0.8726], ["Pt", "2e", 0.7086, 0.25, 0.1291], ["Pt", "2e", 0.8938, 0.25, 0.6253], ["Pt", "4f", 0.2086, 0.0017, 0.1221], ["Pt", "4f", 0.3814, 0.501, 0.6258]], "relaxed_in": "r²SCANh", "starting_structure": "a calculated one from the Materials Project", "before_relaxation": {"space_group": "P2_1/m", "cell": {"a": 4.908, "b": 5.582, "c": 9.37, "beta": 100.65}, "sites": [["Nb", "2e", 0.1201, 0.25, 0.3779], ["Nb", "2e", 0.2867, 0.25, 0.8724], ["Pt", "2e", 0.7069, 0.25, 0.1278], ["Pt", "2e", 0.8907, 0.25, 0.6246], ["Pt", "4f", 0.2083, 0.0016, 0.1228], ["Pt", "4f", 0.3809, 0.5009, 0.6259]]}}, "values": {"volume_Å3_per_atom": 15.51, "density_g_per_cm3": 18.15, "formation_energy_eV_per_atom": -0.781, "band_gap_eV": 0.0, "magnetic_order": "none"}, "notes_on_the_results": {"notes": ["Relaxed NbPt₃: space group P2_1/m, 16 atoms in the primitive cell, 15.51 Å³ per atom, 18.15 g/cm³", "Neighbours: Nb1 has 12 Pt at 2.73 to 2.86 Å [anticuboctahedron]. Nb2 has 12 Pt at 2.71 to 2.85 Å [cuboctahedron]. Pt1 has 4 Nb (1 at 2.77, 2 at 2.78 and 1 at 2.85 Å) and 8 Pt at 2.77 to 2.82 Å [cuboctahedron]. Pt2 has 4 Nb (1 at 2.71, 1 at 2.73 and 2 at 2.78 Å) and 8 Pt (2 at 2.76, 2 at 2.83 and 4 at 2.86 Å) [anticuboctahedron]. Pt3 has 8 Pt at 2.76 to 2.86 Å and 4 Nb at 2.79 to 2.86 Å [cuboctahedron]. Pt4 has 8 Pt at 2.76 to 2.86 Å and 4 Nb (3 at 2.80 and 1 at 2.81 Å) [anticuboctahedron]. The shortest Nb–Nb distance is 3.90 Å.", "Formation energy: −0.781 eV per atom, from bcc Nb (space group Im-3m) and fcc Pt (space group Fm-3m, ferromagnetic in the lowest state that our search found in r²SCANh, unlike the real metal).", "Magnetism: no moments. No lower state with moments came from a search in r²SCAN, or from a start with high spins in r²SCANh.", "r²SCAN had relaxed the crystal to 15.65 Å³ per atom.", "Band gap (r²SCANh): none, so it is a metal."]}, "run_times": {"this_calculation": ["r²SCAN single point, 3 runs (16 atoms): from 13 s (140 k-points, light settings) to 46 s (60 k-points) on 4 vCPUs, summing to 78 s.", "r²SCAN single point, 11 runs: from 6 s (16 atoms, 168 k-points, light settings) to 32 s (32 atoms, 84 k-points, spin-polarised, light settings) on 16 vCPUs (AMD EPYC), summing to 3.5 min.", "r²SCAN relaxation (16 atoms, 168 k-points, 5 steps): 29 s on 16 vCPUs (AMD EPYC).", "r²SCANh single point (16 atoms, 60 k-points): 2.4 min on 16 vCPUs (Intel Xeon).", "r²SCANh single point, 2 runs (16 atoms, 60 k-points, spin-polarised): 2.5 to 3.9 min each on 32 vCPUs (AMD EPYC).", "r²SCANh relaxation (16 atoms, 60 k-points, 6 steps): 33 min on 16 vCPUs (Intel Xeon).", "Together these used 14 vCPU-hours."]}}